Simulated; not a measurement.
{"material": "amorphous Al₀.₈Nd₀.₂O₁.₅ on GaN", "family": "amorphous insulators on GaN and silicon carbide", "design": {"channel": "GaN", "host": "Al", "guest": "Nd", "share": 0.2, "nitrogen": 0}, "what": "one cell of amorphous Al₀.₈Nd₀.₂O₁.₅", "formula": "Al37Nd9O69", "method": "Quenched from the melt with the learned potential PET-MAD, which also gave the vibrations, and relaxed with its cell in r²SCAN (our DFT code). The gap with vibrations is from one snapshot, so its difference from the gap at rest is noisy. A gap is at Γ. It passes over one filled level for every 20 anions, and up to as many empty ones that are spread over fewer than ten atoms. Our DFT code is version 0.2.0, and VASP is version 6.6.1, in our patched build r10. PET-MAD gives forces in two ways, as the gradient of its energy and by a quicker direct prediction, which needn't agree with it. This cell was quenched with the gradient, and the glasses in the method's own check against measurements with the direct forces. The optical permittivity is from r²SCAN in VASP.", "check_against_measurements": {"summary": "Barriers for holes were compared with 18 photoemission values from three groups, mostly of simple oxides on GaN. A change of insulator within one group's values was 0.63 eV off, against 1.03 eV for predicting no change, but among the metal oxides alone it was hardly better than predicting no change. Barriers for electrons failed the same check (1.6 eV off, no better than no change), and oxynitrides, the interface's own dipole and the other properties are unchecked.", "properties": {"barrier for holes": {"bar": "missed, with an error in a change of 0.63 eV, where 0.5 was allowed and predicting no change gives 1.03", "least_change_taken_as_resolved": "0.65 eV"}}, "failed": {"barrier for electrons": "an error in a change of 1.63 eV, against a bar of 0.50 and 1.60 for predicting no change"}}, "known_limit": "Against 12 measured cases on GaN and SiC, ten of this method's conduction edges were within about 0.8 eV, as often high as low. MgO's was about 3 eV too low, and that of an oxide of Al and Ti 1.5 eV too high. So a change in the barrier for electrons between insulators was no better than predicting none. Where our DFT code holds a lanthanide's 4f shell in the core, it uses pslibrary's PAW files with an added f projector. That projector was set by agreement with VASP, so a repeat in VASP isn't wholly independent.", "caveats": ["The learned potential treated Nd as La. DFT has Nd with its 4f shell in the core, so the edges leave out any 4f levels.", "By our own rule, a cell is partly crystallised if its cations' strongest Bragg peak is over half a perfect crystal's. Glassy ones have 0.15 to 0.4 of it, and some lie between.", "The hybrid's gaps of these glasses can miss those of real films by about 2 eV either way. Silica's is 9.9 eV against a measured 8.9 (Afanas'ev and Stesmans, 2000), and MgO's barriers on GaN are 2.3 eV for holes and 0.1 for electrons, against a measured 1.2 and 2.8 (Supardan and colleagues, 2019)."], "quench_ps": 13.8, "partly_crystallised": false, "density_g_cm3": 3.847, "optical_permittivity_zz": 2.986, "gap_ev": {"r2scan": 3.887, "hse06": 4.874, "dielectric_dependent_pbe0": 6.416, "dielectric_dependent_pbe0_with_vibrations": 6.129}, "cations": {"Al": {"anions_around": 4.27, "median_bond_angstrom": 1.782}, "Nd": {"anions_around": 7.222, "median_bond_angstrom": 2.451}}, "largest_force_left_ev_angstrom": 0.026, "structure_from_learned_potential": {"lattice_angstrom": [[11.463, 0.0, 0.0], [0.0, 11.463, 0.0], [0.0, 0.0, 11.463]], "sites_fractional": [["Al", 0.7111, 0.1384, 0.4852], ["O", 0.294, 0.4467, 0.1853], ["O", 0.9129, 0.3342, 0.7261], ["O", 0.5965, 0.6998, 0.8472], ["O", 0.4623, 0.6419, 0.1595], ["O", 0.5656, 0.4576, 0.7917], ["Al", 0.8618, 0.5956, 0.9213], ["Al", 0.8866, 0.5052, 0.1896], ["O", 0.1566, 0.5978, 0.4858], ["Al", 0.3559, 0.9672, 0.7527], ["O", 0.2393, 0.8727, 0.06], ["O", 0.126, 0.0464, 0.9649], ["Al", 0.3361, 0.5681, 0.108], ["Nd", 0.6038, 0.5755, 0.0399], ["Nd", 0.0292, 0.8781, 0.9199], ["O", 0.7485, 0.2086, 0.8769], ["O", 0.8785, 0.4342, 0.9421], ["Nd", 0.8206, 0.8384, 0.1509], ["O", 0.9559, 0.2234, 0.975], ["O", 0.9888, 0.8642, 0.6874], ["Al", 0.1651, 0.0116, 0.4686], ["Al", 0.8488, 0.6039, 0.6374], ["O", 0.6733, 0.9611, 0.2175], ["O", 0.4288, 0.0744, 0.6766], ["Al", 0.876, 0.3019, 0.8651], ["Al", 0.829, 0.3237, 0.603], ["O", 0.0188, 0.7994, 0.1055], ["O", 0.9614, 0.069, 0.1802], ["O", 0.7959, 0.1131, 0.3504], ["O", 0.1646, 0.1961, 0.1135], ["O", 0.8145, 0.0001, 0.54], ["O", 0.4085, 0.9419, 0.8927], ["O", 0.1472, 0.3669, 0.9475], ["O", 0.9422, 0.5502, 0.3287], ["Al", 0.086, 0.1274, 0.2467], ["Al", 0.4174, 0.4844, 0.8246], ["O", 0.5398, 0.1689, 0.9691], ["O", 0.2016, 0.7236, 0.2869], ["O", 0.3569, 0.3455, 0.8072], ["Al", 0.887, 0.9982, 0.3978], ["Al", 0.352, 0.0675, 0.2833], ["O", 0.895, 0.2556, 0.4876], ["Al", 0.4371, 0.1007, 0.5256], ["O", 0.3136, 0.0542, 0.445], ["O", 0.1937, 0.9771, 0.7362], ["O", 0.8573, 0.8516, 0.3576], ["Al", 0.092, 0.6079, 0.785], ["Al", 0.7064, 0.8064, 0.879], ["O", 0.0213, 0.5892, 0.9161], ["O", 0.148, 0.2105, 0.8057], ["Al", 0.2227, 0.0252, 0.0871], ["Al", 0.4185, 0.698, 0.6317], ["Al", 0.845, 0.8923, 0.6465], ["Al", 0.6592, 0.2506, 0.0111], ["O", 0.8473, 0.7499, 0.906], ["Al", 0.0313, 0.4528, 0.9931], ["O", 0.4515, 0.9524, 0.2735], ["O", 0.2035, 0.0235, 0.2489], ["Al", 0.1394, 0.8463, 0.6684], ["Al", 0.8125, 0.5, 0.3947], ["Al", 0.7568, 0.2477, 0.28], ["O", 0.0183, 0.4512, 0.1402], ["Al", 0.8799, 0.1263, 0.0721], ["O", 0.837, 0.0059, 0.985], ["O", 0.4182, 0.2122, 0.2947], ["O", 0.3606, 0.7056, 0.4906], ["O", 0.7505, 0.9263, 0.7763], ["O", 0.947, 0.0734, 0.7759], ["O", 0.8152, 0.5965, 0.0845], ["O", 0.3718, 0.6049, 0.7472], ["O", 0.4603, 0.252, 0.5387], ["O", 0.8128, 0.4772, 0.5486], ["O", 0.3616, 0.087, 0.1125], ["O", 0.5755, 0.0526, 0.4654], ["O", 0.6542, 0.8229, 0.0213], ["O", 0.6172, 0.819, 0.4136], ["Al", 0.1097, 0.2024, 0.968], ["O", 0.7263, 0.6236, 0.3759], ["Nd", 0.5282, 0.9802, 0.0692], ["Al", 0.8125, 0.0584, 0.8422], ["Nd", 0.3476, 0.7516, 0.9055], ["O", 0.4041, 0.528, 0.9706], ["O", 0.562, 0.6425, 0.6095], ["Nd", 0.3849, 0.2872, 0.1017], ["Nd", 0.1383, 0.4583, 0.3159], ["O", 0.9983, 0.5956, 0.6619], ["O", 0.486, 0.4476, 0.3678], ["O", 0.6483, 0.2606, 0.3866], ["O", 0.1682, 0.8591, 0.5158], ["O", 0.7571, 0.2077, 0.1253], ["O", 0.7948, 0.401, 0.27], ["O", 0.1006, 0.3742, 0.5208], ["O", 0.0949, 0.2518, 0.3348], ["Al", 0.0894, 0.0974, 0.7223], ["Al", 0.1647, 0.7652, 0.1451], ["O", 0.5963, 0.3793, 0.0585], ["O", 0.1128, 0.1253, 0.5727], ["Nd", 0.5094, 0.6354, 0.3697], ["O", 0.1595, 0.7432, 0.7858], ["Al", 0.2055, 0.3506, 0.8046], ["O", 0.0343, 0.0381, 0.3912], ["Al", 0.7558, 0.7637, 0.4346], ["Al", 0.219, 0.7283, 0.4366], ["Al", 0.0452, 0.2372, 0.4798], ["Al", 0.6216, 0.5922, 0.7398], ["O", 0.706, 0.2275, 0.6181], ["O", 0.3663, 0.827, 0.6955], ["O", 0.7774, 0.5778, 0.7708], ["O", 0.1654, 0.4809, 0.7335], ["Al", 0.4989, 0.3022, 0.3967], ["Nd", 0.5373, 0.242, 0.7397], ["O", 0.2219, 0.6508, 0.0558], ["Al", 0.5857, 0.9493, 0.3442], ["Al", 0.1046, 0.5036, 0.5893], ["O", 0.8073, 0.7464, 0.5835]]}, "structure_after_r2scan": {"lattice_angstrom": [[11.515, 0.024, -0.069], [0.024, 11.242, 0.276], [-0.069, 0.276, 11.346]], "sites_fractional": [["Al", 0.7265, 0.1431, 0.4882], ["O", 0.2915, 0.4427, 0.1897], ["O", 0.9104, 0.3406, 0.7308], ["O", 0.6017, 0.6882, 0.8563], ["O", 0.4595, 0.6544, 0.161], ["O", 0.5689, 0.4481, 0.7957], ["Al", 0.8603, 0.5982, 0.9188], ["Al", 0.8902, 0.5133, 0.1875], ["O", 0.1608, 0.589, 0.4884], ["Al", 0.3576, 0.9654, 0.7525], ["O", 0.2575, 0.8751, 0.0883], ["O", 0.1286, 0.0346, 0.9655], ["Al", 0.3365, 0.5706, 0.1161], ["Nd", 0.6036, 0.5789, 0.0537], ["Nd", 0.0249, 0.8763, 0.9057], ["O", 0.7447, 0.2107, 0.8766], ["O", 0.8789, 0.4349, 0.9527], ["Nd", 0.8214, 0.8397, 0.1394], ["O", 0.9524, 0.2159, 0.9745], ["O", 0.9892, 0.8607, 0.6839], ["Al", 0.1741, 0.016, 0.4508], ["Al", 0.8484, 0.5984, 0.6339], ["O", 0.6701, 0.9633, 0.2083], ["O", 0.4386, 0.0753, 0.6831], ["Al", 0.8706, 0.3076, 0.8711], ["Al", 0.8265, 0.3207, 0.6083], ["O", 0.0221, 0.7996, 0.0963], ["O", 0.9504, 0.0529, 0.1906], ["O", 0.7876, 0.1178, 0.3408], ["O", 0.1482, 0.1787, 0.1157], ["O", 0.8166, 0.9973, 0.5276], ["O", 0.4061, 0.9312, 0.8958], ["O", 0.1441, 0.3601, 0.9515], ["O", 0.9379, 0.5523, 0.3305], ["Al", 0.0747, 0.1279, 0.2496], ["Al", 0.4249, 0.4786, 0.8362], ["O", 0.5389, 0.1576, 0.9711], ["O", 0.1993, 0.7035, 0.2846], ["O", 0.3602, 0.3391, 0.8294], ["Al", 0.8844, 0.0007, 0.3776], ["Al", 0.358, 0.0759, 0.2917], ["O", 0.8823, 0.2398, 0.4969], ["Al", 0.4496, 0.1062, 0.5298], ["O", 0.3259, 0.0597, 0.4538], ["O", 0.1958, 0.9739, 0.7345], ["O", 0.8587, 0.8509, 0.3442], ["Al", 0.0919, 0.6055, 0.7777], ["Al", 0.7027, 0.809, 0.8775], ["O", 0.0193, 0.5907, 0.909], ["O", 0.1487, 0.2082, 0.8048], ["Al", 0.2189, 0.0255, 0.098], ["Al", 0.4212, 0.697, 0.6317], ["Al", 0.8449, 0.8901, 0.6408], ["Al", 0.6537, 0.2452, 0.0102], ["O", 0.8461, 0.7557, 0.9005], ["Al", 0.0344, 0.4537, 0.9953], ["O", 0.4544, 0.9562, 0.2811], ["O", 0.2026, 0.0294, 0.2796], ["Al", 0.1388, 0.8483, 0.6607], ["Al", 0.8042, 0.5005, 0.3889], ["Al", 0.7492, 0.256, 0.2721], ["O", 0.0246, 0.4677, 0.1419], ["Al", 0.8747, 0.119, 0.0745], ["O", 0.8407, 0.001, 0.9815], ["O", 0.429, 0.2218, 0.2963], ["O", 0.3615, 0.7056, 0.489], ["O", 0.749, 0.9306, 0.7689], ["O", 0.9522, 0.0692, 0.7738], ["O", 0.8116, 0.6052, 0.0809], ["O", 0.376, 0.6, 0.7513], ["O", 0.4677, 0.2612, 0.5421], ["O", 0.807, 0.4748, 0.5456], ["O", 0.3542, 0.0962, 0.1228], ["O", 0.584, 0.0619, 0.4652], ["O", 0.6512, 0.8243, 0.0195], ["O", 0.6215, 0.8264, 0.418], ["Al", 0.1037, 0.1919, 0.9647], ["O", 0.7207, 0.6295, 0.3635], ["Nd", 0.5089, 0.9676, 0.0753], ["Al", 0.814, 0.0612, 0.8348], ["Nd", 0.3444, 0.7412, 0.8996], ["O", 0.4098, 0.5289, 0.9802], ["O", 0.5641, 0.6438, 0.6119], ["Nd", 0.393, 0.295, 0.1018], ["Nd", 0.1339, 0.4636, 0.3197], ["O", 0.9974, 0.5917, 0.6554], ["O", 0.4949, 0.4634, 0.3616], ["O", 0.6572, 0.2775, 0.3918], ["O", 0.1692, 0.858, 0.5067], ["O", 0.7588, 0.2104, 0.121], ["O", 0.7934, 0.4079, 0.2596], ["O", 0.0811, 0.3679, 0.5156], ["O", 0.0739, 0.2614, 0.3236], ["Al", 0.0937, 0.0983, 0.7162], ["Al", 0.1656, 0.7615, 0.1421], ["O", 0.5881, 0.3727, 0.0618], ["O", 0.1212, 0.1257, 0.5662], ["Nd", 0.5096, 0.6548, 0.3686], ["O", 0.1626, 0.7406, 0.7816], ["Al", 0.2102, 0.3472, 0.8121], ["O", 0.0265, 0.052, 0.398], ["Al", 0.7582, 0.7658, 0.4279], ["Al", 0.2189, 0.7231, 0.4349], ["Al", 0.0321, 0.2263, 0.4717], ["Al", 0.6251, 0.5874, 0.7436], ["O", 0.7076, 0.2192, 0.6299], ["O", 0.3714, 0.8261, 0.6943], ["O", 0.7802, 0.5752, 0.7707], ["O", 0.1666, 0.4763, 0.7321], ["Al", 0.5075, 0.3153, 0.3981], ["Nd", 0.5406, 0.2406, 0.7427], ["O", 0.2231, 0.6519, 0.0486], ["Al", 0.5936, 0.9617, 0.3438], ["Al", 0.098, 0.4926, 0.5888], ["O", 0.8095, 0.7445, 0.5779]]}, "run_times": ["r²SCAN and HSE06 on the channel's crystal in our DFT code (4 atoms): 11 s on 16 vCPUs (Intel Xeon).", "melt and quench of the insulator on the channel with PET-MAD, 10 runs (302 atoms): 724 to 2,618 s each on 16 vCPUs (AMD EPYC, Intel Xeon).", "r²SCAN relaxation of the stack in our DFT code, 10 runs (392 atoms): 469 to 1,526 s each on 16 vCPUs (AMD EPYC, Intel Xeon).", "melt, quench and vibrations of the glass with PET-MAD, on its energy's gradient, 6 runs (115 atoms): 3,627 to 3,780 s each on 4 vCPUs (AMD EPYC).", "r²SCAN relaxation of the glass in our DFT code, 6 runs (115 atoms): 89 to 259 s each on 16 vCPUs (AMD EPYC, Intel Xeon).", "levels of the glass in our DFT code, once with HSE06 and twice with dielectric-dependent PBE0, 6 runs (115 atoms): 187 to 469 s each on 16 vCPUs (AMD EPYC, Intel Xeon)."]}